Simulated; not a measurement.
{"formula": "NiHf3S6", "space_group": "R-3", "property": "magnetic moments under pressure", "method": {"name": "r²SCAN, from cells of slightly less and more volume with the shape and atoms relaxed, at 0 K", "program": "dft", "known_error": "In our tests of r²SCAN on three strongly magnetic metals, the net moment's fall with pressure was within 12% of the measured one in two of them, but three times too small in YFe₂, and in 29 crystals whose d ln m/d ln V was 1 or more, another meta-GGA found no magnetic order in half, and typically differed by a factor of two in the rest."}, "notes": ["The values leave out spin–orbit coupling.", "The remaining notes are on the crystal's structure and ground state.", "Without a U, r²SCAN can turn an insulating sulfide or selenide with moments into a metal, as r²SCAN did GaV₄S₈ in our tests, though most such metals had no gap in HSE06 either.", "r²SCAN can give a metal moments that are too large, or that the real one lacks, and can choose the wrong order."], "structure": {"cell": {"a": 6.192, "c": 17.407}, "sites": [["Ni", "3a", 0, 0, 0], ["Hf", "3b", 0, 0, 0.5], ["Hf", "6c", 0, 0, 0.1728], ["S", "18f", 0.0046, 0.3268, 0.0809]], "relaxed_in": "r²SCAN", "starting_structure": "a calculated one from the Alexandria database"}, "values": {"log_moment_slope_with_log_volume": 2.28, "hydrostatic_bulk_modulus_GPa": 70.0}, "ground_state": {"method": "r²SCAN", "program": "dft", "energy_above_hull_meV_per_atom": 77, "magnetic_order": "antiferromagnetic"}, "notes_on_the_results": {"notes": ["With 2% less and more volume (steps of 0.02 in ln V), and the shape and atoms relaxed, in the same magnetic order, the pressure changes by +1.48 and −1.32 GPa, which is a bulk modulus of 70.0 GPa. Each 1% of volume changes a by 0.27% and c by 0.47%.", "The integral of the spin density's size, which is 0.11 μB per atom, changes by −4.76% when squeezed and by +4.37% when stretched, so d ln m/d ln V is 2.28."]}, "run_times": {"this_property": ["r²SCAN relaxation in a fixed cell, 9 runs (20 atoms, 240 k-points, spin-polarised): from 2.5 min (2 steps) to 6.0 min (4 steps) on 16 vCPUs, summing to 37 min."]}}